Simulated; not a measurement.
{"formula": "Gd2VO4(AsO4)", "space_group": "I-4m2", "property": "phonon spectrum", "method": {"name": "harmonic phonons by finite displacements in r²SCAN", "program": "The DFT code for the forces and phonopy 4.13 for the interpolation, with our own scripts for the force constants and sums", "known_error": "In our tests of r²SCAN on magnetic insulators, mostly with a U, the highest optical frequency at Γ, without any longitudinal shift, was typically 1% from the measured one and at worst 35% (17 crystals), and the entropy, which lacks the spins' part, up to 22% too low (4)."}, "notes": ["The force constants are from frozen waves at 4 distinct wavevectors, on a superlattice that is at least 11 Å across.", "The LO–TO splitting is from Born charges and ε∞ found by perturbation theory with PBEsol+U, on the crystal as relaxed in PBEsol+U, with a U of 2.4 eV on V, so the longitudinal modes and the highest frequency are less sure than the rest.", "The optical frequencies at Γ are without the shift of the longitudinal modes.", "The sums over the modes are given whether or not the crystal survives to each temperature, and leave out anharmonicity, thermal expansion and the spins' part.", "The forces are those of its calculated ferrimagnetic order at 0 K.", "An instability between the calculated wavevectors could be missed, as could a weak one to a uniform strain.", "The Debye temperature is that of a Debye spectrum with the same mean frequency, and can lie far from the usual one, which rests on the sound waves.", "The dispersion's lines are in the reciprocal axes of the conventional cell, and run from Γ up to the wave that doubles the primitive cell. A point with * is interpolated, which is least sure for the lowest branches, and can make a real mode imaginary. At ζ = 0 the longitudinal modes have their shift for that direction.", "Wavevectors q are in the reciprocal axes of the conventional cell.", "The remaining notes are on the crystal's structure and ground state.", "In a wide-gap oxide of Ti, V, Nb, Ta, Mo or W, the gap in r²SCAN is typically 0 to 15% below the measured edge of absorption, by our tests.", "r²SCAN can choose the wrong magnetic order, or give one to a crystal that really has none."], "caution": "The crystal's structure or ground state is in some doubt; see the notes after the results.", "structure": {"cell": {"a": 7.185, "c": 6.351}, "sites": [["Gd", "2a", 0, 0, 0], ["Gd", "2c", 0, 0.5, 0.25], ["V", "2b", 0, 0, 0.5], ["As", "2d", 0, 0.5, 0.75], ["O", "8i", 0.1822, 0, 0.6726], ["O", "8i", 0.32, 0, 0.079]], "relaxed_in": "r²SCAN", "starting_structure": "a calculated one, made by putting other elements into a structure from the Materials Project or the Crystallography Open Database and relaxing it with the learned potential PET-OMat"}, "values": {"has_imaginary_modes": false, "highest_frequency_cm-1": 944, "optical_frequencies_at_gamma_cm-1": [88, 112, 112, 125, 152, 152, 174, 174, 182, 220, 237, 237, 241, 248, 281, 281, 311, 311, 338, 387, 403, 403, 439, 466, 483, 784, 784, 818, 822, 822, 849, 866, 902], "highest_longitudinal_frequency_at_gamma_cm-1": 936, "frequencies_at_zone_boundary_cm-1": {"q = (0, 0, 1)": [49, 49, 101, 101, 125, 125, 159, 159, 175, 175, 175, 180, 229, 230, 251, 251, 266, 266, 270, 290, 313, 313, 399, 399, 424, 426, 462, 485, 780, 780, 832, 832, 861, 887, 897, 897], "q = (1/2, 0, 1/2)": [68, 95, 108, 117, 124, 133, 135, 150, 170, 177, 182, 191, 220, 239, 241, 250, 270, 271, 288, 308, 321, 340, 377, 392, 403, 418, 470, 511, 789, 795, 820, 826, 835, 866, 894, 937], "q = (1/2, 1/2, 0)": [82, 87, 111, 114, 133, 137, 144, 155, 159, 167, 170, 182, 226, 228, 240, 247, 253, 259, 288, 302, 333, 339, 371, 407, 428, 442, 462, 472, 794, 810, 824, 850, 859, 864, 894, 905]}, "dispersion_cm-1": {"(ζ, 0, 0)": {"ζ = 0": [0, 0, 0, 88, 112, 112, 125, 152, 152, 174, 182, 214, 220, 237, 237, 241, 248, 281, 294, 311, 325, 338, 387, 403, 415, 439, 466, 483, 784, 817, 818, 822, 849, 866, 902, 906], "ζ = 1/2*": [38, 63, 104, 115, 126, 130, 131, 146, 165, 170, 179, 192, 223, 230, 240, 245, 252, 266, 282, 310, 319, 336, 392, 405, 411, 447, 455, 483, 784, 806, 827, 833, 860, 869, 896, 907], "ζ = 1": [49, 49, 101, 101, 125, 125, 159, 159, 175, 175, 175, 180, 229, 230, 251, 251, 266, 266, 270, 290, 313, 313, 399, 399, 424, 426, 462, 485, 780, 780, 832, 832, 861, 887, 897, 897]}, "(ζ, ζ, 0)": {"ζ = 0": [0, 0, 0, 88, 112, 112, 125, 152, 152, 174, 182, 214, 220, 237, 237, 241, 248, 281, 294, 311, 325, 338, 387, 403, 415, 439, 466, 483, 784, 817, 818, 822, 849, 866, 902, 906], "ζ = 1/4*": [45, 65, 82, 105, 113, 120, 130, 153, 159, 174, 178, 201, 222, 231, 237, 241, 255, 275, 283, 323, 324, 332, 385, 401, 415, 449, 458, 480, 788, 813, 825, 835, 849, 866, 896, 909], "ζ = 1/2": [82, 87, 111, 114, 133, 137, 144, 155, 159, 167, 170, 182, 226, 228, 240, 247, 253, 259, 288, 302, 333, 339, 371, 407, 428, 442, 462, 472, 794, 810, 824, 850, 859, 864, 894, 905]}, "(0, 0, ζ)": {"ζ = 0": [0, 0, 0, 88, 112, 112, 125, 152, 152, 174, 174, 182, 237, 237, 241, 248, 281, 281, 304, 311, 311, 338, 387, 403, 403, 466, 468, 486, 784, 784, 822, 822, 846, 866, 902, 936], "ζ = 1/2*": [64, 64, 91, 91, 116, 136, 136, 147, 162, 185, 185, 196, 210, 244, 244, 252, 258, 292, 292, 317, 317, 318, 388, 388, 390, 421, 471, 518, 788, 788, 820, 820, 832, 863, 897, 943], "ζ = 1": [49, 49, 101, 101, 125, 125, 159, 159, 175, 175, 175, 180, 229, 230, 251, 251, 266, 266, 270, 290, 313, 313, 399, 399, 424, 426, 462, 485, 780, 780, 832, 832, 861, 887, 897, 897]}}, "density_of_states": {"bin_width_cm-1": 50, "percent_of_modes": [1, 5, 14, 13, 10, 10, 8, 5, 6, 5, 1, 0, 0, 0, 0, 5, 8, 7, 3]}, "mean_frequency_cm-1": 380, "mean_frequency_by_element_cm-1": {"Gd": 137, "V": 432, "As": 338, "O": 440}, "debye_temperature_of_the_mean_frequency_K": 730, "widest_gap_cm-1": 262, "branch_groups": [{"branches": 22, "range_cm-1": [0, 354], "kinetic_energy_percent": {"O": 56, "Gd": 27}}, {"branches": 6, "range_cm-1": [364, 518], "kinetic_energy_percent": {"O": 86}}, {"branches": 8, "range_cm-1": [780, 944], "kinetic_energy_percent": {"O": 81, "V": 12}}], "zero_point_energy_meV_per_atom": 70.7, "vibrational_free_energy_meV_per_atom": {"50 K": 71, "100 K": 69, "200 K": 59, "298 K": 41, "600 K": -47, "1000 K": -219}, "vibrational_entropy_J_per_K_mol_atoms": {"50 K": 1.4, "100 K": 5.3, "200 K": 13.7, "298 K": 20.4, "600 K": 35.0, "1000 K": 47.0}, "isochoric_heat_capacity_J_per_K_mol_atoms": {"50 K": 3.2, "100 K": 8.7, "200 K": 15.2, "298 K": 18.6, "600 K": 22.7, "1000 K": 24.1}, "isochoric_specific_heat_at_298_K_J_per_g_K": 0.392, "mean_on_site_force_constant_N_per_m": {"Gd": 215, "V": 817, "As": 789, "O": 250}, "rms_displacement_along_one_axis_at_298_K_Å": {"Gd": 0.069, "V": 0.068, "As": 0.067, "O": 0.096}, "rms_displacement_along_one_axis_at_0_K_Å": {"Gd": 0.031, "V": 0.036, "As": 0.034, "O": 0.06}, "rms_displacement_by_axis_at_298_K_Å": {"Gd": {"c": 0.064, "perpendicular to c": 0.072}, "V": {"c": 0.06, "perpendicular to c": 0.071}, "As": {"c": 0.06, "perpendicular to c": 0.071}, "O": {"c": 0.085, "perpendicular to c": 0.101}}}, "ground_state": {"method": "r²SCAN", "program": "dft", "energy_above_hull_meV_per_atom": 0, "magnetic_order": "ferrimagnetic", "kind_of_order_is_decided_in_this_method": false}, "notes_on_the_results": {"notes": ["The zone's boundary is listed only where a wave doubles the cell. The softest mode there has 63% of its kinetic energy on Gd, 17% on O and 11% on As, and moves the atoms mostly perpendicular to c. Gd moves furthest.", "The remaining notes are on the crystal's structure and ground state.", "The magnetic order is undecided, since the lowest states are too close to rank with confidence. Its opposed Gd moments are equal, as in an antiferromagnet, and it counts as ferrimagnetic only because no symmetry relates their sites."]}, "run_times": {"this_property": ["r²SCAN single point, 17 runs (12 atoms, 4×4×4 k-mesh, spin-polarised): 36 to 76 s each on 4 vCPUs (Intel Xeon), summing to 15 min.", "r²SCAN single point, 38 runs (24 atoms, 32 k-points, spin-polarised): 16 to 53 s each on 16 vCPUs, summing to 20 min.", "PBEsol+U single point, 2 runs (12 atoms, spin-polarised): 14 s (4×4×4 k-mesh) and 21 s (256 k-points) on 4 vCPUs (Intel Xeon).", "PBEsol+U relaxation (12 atoms, 4×4×4 k-mesh, spin-polarised, 7 steps): 22 s on 4 vCPUs (Intel Xeon).", "PBEsol+U single point with band energies, 2 runs (12 atoms, 256 k-points, spin-polarised): 28 s (bands at 10 k-points) and 49 s (bands at 61 k-points) on 4 vCPUs (Intel Xeon).", "PBEsol+U DFPT permittivity and Born charges with their ground state (12 atoms, 4×4×4 k-mesh, further k-points of its own for the field's response, spin-polarised): 25 s on 16 vCPUs (Intel Xeon).", "phonopy, phonon spectrum and thermal properties from given force constants (12 atoms): 6 s on 4 vCPUs (AMD EPYC).", "phonopy, phonon density of states from given force constants (12 atoms): 4 s on 4 vCPUs (AMD EPYC).", "phonopy, phonon dispersion from given force constants (12 atoms): 3 s on 4 vCPUs (AMD EPYC).", "Together these used 6.7 vCPU-hours."]}}